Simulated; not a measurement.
{"formula": "CuMn5Cl12", "space_group": "C2/m", "property": "relaxed structure and formation energy", "method": {"name": "r²SCAN+U+rVV10 (U = 1.7 eV on Mn)", "program": "dft", "known_error": "On oxides and halides with a U in our tests, it missed measured formation enthalpies by 0.03 eV per atom and volumes by 2% on average. Its competing phases and elements may have used any of our builds. Put on one zero, their energies agreed within 0.13 meV per atom in nine of ten, but about one magnetic run in fifty ended in another state."}, "notes": ["A learned potential took the relaxation's first steps, and DFT finished it. No distortion of lower symmetry was looked for, except any that an order of spins or orbitals brings, so the crystal may be unstable against one.", "The hull is built from a list of measured and predicted phases of these elements, in the same method. Most of those were relaxed by a learned potential and then loosely by DFT, which in a few left the potential's cell as it was.", "The energies of the metals with a U, and of O₂, F₂ and Cl₂, each have a shift that is fitted to measured formation enthalpies.", "A label such as Mn1 counts that element's sites, in the structure's order.", "The formation energy is relative to fcc Cu, Mn's fitted energy and Cl₂'s fitted energy.", "Our list of phases has no other structure of this formula, so none was compared.", "r²SCAN binds monovalent Cu in halides too weakly against divalent Cu and the metal, by 0.3 to 0.5 eV for each Cu atom in our tests against measurement. So it makes the real CuCl, CuBr and CuI unstable, and halides with less Cu too stable.", "r²SCAN+U+rVV10 can choose the wrong magnetic order, or give one to a crystal that really has none."], "caution": "Some of these results are doubtful; see the notes after them.", "structure": {"cell": {"a": 6.422, "b": 10.849, "c": 11.771, "beta": 80.51}, "sites": [["Cu", "2a", 0, 0, 0], ["Mn", "2d", 0, 0.5, 0.5], ["Mn", "4g", 0, 0.3384, 0], ["Mn", "4h", 0, 0.1667, 0.5], ["Cl", "4i", 0.2043, 0, 0.3798], ["Cl", "4i", 0.389, 0, 0.8734], ["Cl", "8j", 0.117, 0.1557, 0.1126], ["Cl", "8j", 0.2043, 0.3328, 0.3787]], "relaxed_in": "r²SCAN+U+rVV10 (U = 1.7 eV on Mn)", "before_relaxation": {"source": "a calculated one from the Alexandria database", "space_group": "C2/m", "cell": {"a": 6.502, "b": 10.813, "c": 13.024, "beta": 91.77}, "sites": [["Cu", "2a", 0, 0, 0], ["Mn", "2d", 0, 0.5, 0.5], ["Mn", "4g", 0, 0.3351, 0], ["Mn", "4h", 0, 0.1667, 0.5], ["Cl", "4i", 0.1592, 0, 0.3926], ["Cl", "4i", 0.3587, 0, 0.889], ["Cl", "8j", 0.1571, 0.163, 0.1018], ["Cl", "8j", 0.1593, 0.3332, 0.3925]]}}, "values": {"formation_energy_eV_per_atom": -1.47, "energy_above_hull_meV_per_atom": 14, "band_gap_eV": 0.71, "density_g_per_cm3": 3.14, "volume_Å3_per_atom": 22.47, "magnetic_order": "ferrimagnetic", "kind_of_order_is_decided_in_this_method": false, "net_moment_μB_per_formula_unit": 24.0, "dimensions_of_bonding": 2, "is_polar": false, "nearest_neighbours_Å": {"Cu–Cl": 2.35, "Mn–Cl": 2.48}, "neighbours": {"Cu": "6 Cl (4 at 2.35 and 2 at 2.69 Å) [CuCl₆ octahedron, uneven bonds]", "Mn1, Mn2 and Mn3": "6 Cl at 2.48 to 2.60 Å [MnCl₆ octahedron, angles 79 to 96°]", "Cl1 and Cl4": "3 Mn at 2.53 to 2.56 Å", "Cl2": "2 Mn at 2.48 Å and 1 Cu at 2.69 Å", "Cl3": "1 Cu at 2.35 Å and 2 Mn at 2.56 and 2.60 Å"}, "shortest_distances_of_other_pairs_Å": {"Mn–Mn": 3.51, "Cu–Mn": 3.66}, "lowest_mixture_of_other_formulas": [{"formula": "MnCl2", "space_group": "R-3m", "share_of_atoms": 0.833, "formation_energy_eV_per_atom": -1.635, "structure_is_from": "the Materials Project"}, {"formula": "CuCl2", "space_group": "C2/m", "share_of_atoms": 0.167, "formation_energy_eV_per_atom": -0.73, "structure_is_from": "the Materials Project"}], "energy_above_that_mixture_meV_per_atom": 14}, "notes_on_the_results": {"notes": ["Through its 6 Cl, Cu shares edges with 6 Mn. Through their 6 Cl, Mn1 and Mn3 each share edges with 6 Mn. Through its 6 Cl, Mn2 shares edges with 3 Cu and 3 Mn.", "The strongest bonds, judged by their lengths, form layers, and the shortest contact between those is Cl–Cl at 3.61 Å.", "The magnetic order is undecided, since the lowest states are too close to rank with confidence.", "The gap depends on the order: in r²SCAN+U+rVV10 and on the same k-points, another state, with opposed spins and no net moment, has a gap that is 0.06 eV wider.", "Occupations of the d shells' natural orbitals, out of 1 for each spin, with U = 1.7 eV on Mn: Mn1, majority 1.00 × 5 and minority 0.10 × 2, 0.02 × 3; Mn2, majority 1.00 × 4, 0.99 and minority 0.10, 0.09, 0.02 × 3; Mn3, majority 1.00 × 5 and minority 0.10 × 2, 0.02 × 3.", "Whether the band gap is direct is left open, since the calculated cell is nearly 3 copies of a smaller one, whose bands it folds together.", "The crystal has moments on Cu, which has no U, and in our tests on such compounds the gap in r²SCAN+U+rVV10 was typically a third of HSE06's."]}, "run_times": {"relaxation_and_ground_state": ["The learned potential PET-OMat, first guess at the structure, which DFT may not use (18 atoms): 14 s on 4 vCPUs (AMD EPYC).", "r²SCAN+U+rVV10 single point, 60 runs (spin-polarised): from 8 s (18 atoms, 72 k-points, light settings) to 87 s (36 atoms, 36 k-points, light settings) on 16 vCPUs, summing to 28 min.", "r²SCAN+U+rVV10 search for the lowest filling of the orbitals (18 atoms, 9 k-points, spin-polarised, light settings): 2.5 min on 4 vCPUs (Intel Xeon).", "r²SCAN+U+rVV10 relaxation, 7 runs (spin-polarised): from 28 s (18 atoms, 48 k-points, 2 steps) to 4.9 min (36 atoms, 64 k-points, 5 steps) on 16 vCPUs, summing to 9.7 min.", "r²SCAN+U+rVV10 single point with band energies, 2 runs (18 atoms, 128 k-points, spin-polarised): 54 s (bands at 59 k-points) and 67 s (bands at 120 k-points) on 16 vCPUs (Intel Xeon).", "Together these used 11 vCPU-hours."]}}